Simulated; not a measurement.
{"formula": "CaPtAuAl2", "space_group": "P4/nmm", "property": "relaxed structure and formation energy", "method": {"name": "r²SCAN", "program": "dft", "known_error": "On alloys and other crystals with few anions or none in our tests, it missed measured formation enthalpies by 0.05 eV per atom and volumes by 1.5% on average. Its competing phases and elements may have used any of our builds. Put on one zero, their energies agreed within 0.13 meV per atom in nine of ten, but about one magnetic run in fifty ended in another state."}, "notes": ["A learned potential took the relaxation's first steps, and DFT finished it. No distortion of lower symmetry was looked for, except any that an order of spins or orbitals brings, so the crystal may be unstable against one.", "The values with spin–orbit coupling rest on a further run, with no atom moved. All the others leave it out.", "The hull is built from a list of measured and predicted phases of these elements, in the same method. Most of those were relaxed by a learned potential and then loosely by DFT, which in a few left the potential's cell as it was.", "In our tests the cohesive energies of 22 transition metals missed by 0.4 eV per atom on average, and a compound carries its elements' errors in proportion.", "The states at the Fermi level are averaged over about 0.1 eV.", "A label such as Al1 counts that element's sites, in the structure's order.", "The formation energy is relative to fcc Ca, fcc Pt, fcc Au and fcc Al.", "Our list of phases has no other structure of this formula, so none was compared."], "structure": {"origin_choice": 2, "cell": {"a": 4.362, "c": 10.232}, "sites": [["Ca", "2c", 0.25, 0.25, 0.2517], ["Pt", "2c", 0.25, 0.25, 0.6259], ["Au", "2a", 0.75, 0.25, 0], ["Al", "2b", 0.75, 0.25, 0.5], ["Al", "2c", 0.25, 0.25, 0.8647]], "relaxed_in": "r²SCAN", "before_relaxation": {"source": "a calculated one from the Open Quantum Materials Database", "space_group": "P4/nmm", "origin_choice": 2, "cell": {"a": 4.396, "c": 10.27}, "sites": [["Ca", "2c", 0.25, 0.25, 0.2528], ["Pt", "2c", 0.25, 0.25, 0.6259], ["Au", "2a", 0.75, 0.25, 0], ["Al", "2b", 0.75, 0.25, 0.5], ["Al", "2c", 0.25, 0.25, 0.8644]]}}, "values": {"formation_energy_eV_per_atom": -0.9, "energy_above_hull_meV_per_atom": 38, "cohesive_energy_eV_per_atom": 4.57, "band_gap_eV": 0.0, "states_at_fermi_level_per_eV_per_atom": 0.51, "unenhanced_sommerfeld_coefficient_mJ_per_K2_per_mol_of_atoms": 1.21, "density_g_per_cm3": 8.29, "volume_Å3_per_atom": 19.47, "magnetic_order": "none", "formation_energy_with_spin_orbit_eV_per_atom": -0.902, "band_gap_with_spin_orbit_eV": 0.0, "states_at_fermi_level_with_spin_orbit_per_eV_per_atom": 0.49, "dimensions_of_bonding": 3, "is_polar": false, "nearest_neighbours_Å": {"Pt–Al": 2.44, "Au–Al": 2.58, "Ca–Al": 3.31}, "neighbours": {"Ca": "8 Al (4 at 3.31 and 4 at 3.35 Å), 4 Pt at 3.33 Å and 4 Au at 3.37 Å", "Pt": "5 Al (1 at 2.44 and 4 at 2.53 Å) and 4 Ca at 3.33 Å", "Au": "4 Al at 2.58 Å, 4 Au at 3.08 Å and 4 Ca at 3.37 Å [distorted cuboctahedron]", "Al1": "4 Pt at 2.53 Å, 4 Al at 3.08 Å and 4 Ca at 3.35 Å", "Al2": "1 Pt at 2.44 Å, 4 Au at 2.58 Å and 4 Ca at 3.31 Å"}, "lowest_mixture_of_other_formulas": [{"formula": "Pt2Al3", "space_group": "P-3m1", "share_of_atoms": 0.333, "formation_energy_eV_per_atom": -1.083, "structure_is_from": "the Materials Project"}, {"formula": "Ca3Au4Al4", "space_group": "Immm", "share_of_atoms": 0.244, "formation_energy_eV_per_atom": -0.736, "structure_is_from": "Alexandria"}, {"formula": "CaAu", "space_group": "P2_1/m", "share_of_atoms": 0.222, "formation_energy_eV_per_atom": -0.853, "structure_is_by_analogy": true}, {"formula": "CaPt3Al5", "space_group": "Pnma", "share_of_atoms": 0.2, "formation_energy_eV_per_atom": -1.036, "structure_is_by_analogy": true}], "energy_above_that_mixture_meV_per_atom": 38}, "notes_on_the_results": {"notes": ["No lower state came from starting with parallel spins."]}, "run_times": {"relaxation_and_ground_state": ["The learned potential PET-MAD, first guess at the structure, which DFT may not use (10 atoms): 14 s on 4 vCPUs (AMD EPYC).", "r²SCAN single point, 5 runs (10 atoms): from 10 s (192 k-points, light settings) to 17 s (432 k-points) on 4 vCPUs (AMD EPYC), summing to 74 s.", "r²SCAN relaxation (10 atoms, 196 k-points, 6 steps): 22 s on 4 vCPUs (AMD EPYC).", "r²SCAN single point with band energies (10 atoms, 256 k-points, bands at 115 k-points): 7 s on 16 vCPUs (AMD EPYC).", "r²SCAN single point with density of states (10 atoms, 147 k-points, 1,176-point k-mesh for the density of states): 10 s on 16 vCPUs (AMD EPYC).", "r²SCAN+SOC single point with density of states (10 atoms, 147 k-points, 1,176-point k-mesh for the density of states): 27 s on 16 vCPUs (AMD EPYC).", "Together these used 19 vCPU-minutes."]}}